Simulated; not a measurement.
{"material": "amorphous Si₆₅H₃₅ at 1.953 g/cm³", "nominal_atomic_percent": {"H": 35.0, "Si": 65.0}, "how_its_cells_were_made": "Learned potentials (NEPs) cooled 6 melts of about 132 atoms (starting temperature 2100 to 2300 K) at 4.5 to 20 K/ps, at the stated density. Of several coolings of each, the amorphous one of lowest energy was annealed by the learned potential PET-MAD. The amorphous ones were 6 from NEP89. VASP, in r²SCAN+rVV10 without spin, then relaxed each glass's atoms at 0 K. Springs hindered gas molecules from forming while it was hot. The density is an input. So fast a quench leaves far more dangling bonds than a real film has, and the composition may really crystallise or unmix.", "caution": "Some of these results are doubtful; see the notes after them.", "cell": "Number 2 of 6. One cell's values scatter about the glass's.", "atoms_in_the_cell": {"H": 46, "Si": 86}, "structure": {"method": "A learned potential's quench, last relaxed in r²SCAN+rVV10 by our DFT code.", "cubic_cell_side_angstrom": 12.792, "positions_angstrom": {"H": [[0.84, 10.9, 10.56], [6.63, 11.03, 11.06], [7.24, 0.61, 0.34], [4.69, 7.44, 2.68], [3.74, 10.36, 8.28], [5.86, 6.03, 10.73], [2.63, 11.53, 10.26], [10.05, 8.49, 5.43], [4.6, 10.16, 10.43], [11.47, 6.2, 10.94], [2.18, 5.02, 12.33], [0.21, 1.49, 11.05], [7.98, 10.7, 12.71], [10.8, 0.83, 10.51], [1.03, 2.72, 9.19], [2.0, 0.9, 9.15], [8.68, 10.18, 6.75], [0.92, 11.54, 6.53], [10.1, 5.35, 12.35], [4.17, 6.86, 7.15], [9.15, 8.86, 10.97], [2.61, 9.09, 9.35], [6.82, 8.59, 11.83], [4.28, 6.48, 9.0], [11.02, 2.72, 11.8], [6.45, 4.12, 11.12], [8.06, 9.41, 1.93], [0.84, 8.39, 10.84], [1.98, 5.97, 10.38], [8.7, 1.77, 11.58], [12.36, 7.82, 12.76], [0.26, 3.9, 11.26], [6.19, 9.19, 7.86], [7.22, 5.52, 0.47], [7.88, 3.13, 0.73], [8.33, 2.0, 9.25], [10.36, 0.51, 0.06], [10.7, 3.17, 9.81], [10.28, 9.68, 1.14], [6.68, 3.52, 7.81], [10.99, 11.65, 11.9], [11.12, 0.58, 8.14], [8.11, 5.62, 9.46], [2.98, 9.0, 11.6], [11.73, 9.72, 11.53], [2.9, 1.86, 10.85]], "Si": [[3.82, 3.62, 8.17], [3.54, 0.15, 1.98], [12.2, 0.87, 2.48], [2.73, 1.39, 5.25], [12.5, 2.65, 11.84], [2.0, 8.8, 2.62], [11.73, 6.15, 9.48], [1.92, 4.82, 7.46], [11.92, 1.15, 4.81], [6.65, 12.16, 5.47], [9.85, 6.4, 2.77], [10.47, 7.29, 6.23], [4.5, 11.28, 5.51], [5.31, 10.13, 1.37], [7.33, 1.21, 11.77], [6.4, 6.43, 1.32], [9.61, 10.96, 3.95], [7.58, 6.88, 3.28], [7.06, 12.22, 10.27], [10.49, 2.98, 4.99], [3.57, 5.01, 4.01], [7.45, 6.21, 8.24], [0.13, 8.98, 12.01], [4.79, 8.99, 5.24], [1.26, 6.3, 9.12], [1.85, 8.39, 8.29], [5.04, 0.2, 9.15], [4.11, 2.21, 10.05], [4.36, 5.37, 1.78], [0.02, 11.35, 9.39], [1.94, 6.08, 5.43], [8.0, 10.16, 5.41], [8.49, 2.92, 3.79], [6.98, 8.06, 5.28], [3.79, 7.79, 11.86], [5.78, 4.73, 7.67], [8.54, 12.42, 2.51], [8.65, 5.76, 6.32], [12.52, 4.67, 1.99], [0.03, 11.41, 2.13], [0.41, 2.58, 1.24], [3.21, 7.77, 6.45], [5.37, 4.38, 5.41], [7.12, 0.99, 3.77], [8.93, 9.1, 9.51], [11.15, 4.0, 8.67], [6.35, 0.96, 7.13], [9.87, 0.0, 7.53], [11.05, 9.93, 2.4], [4.59, 2.31, 6.35], [5.17, 1.69, 2.66], [4.7, 3.2, 0.91], [9.05, 11.43, 9.26], [3.63, 11.71, 7.66], [2.87, 12.11, 4.1], [10.38, 5.01, 0.99], [10.85, 12.03, 5.56], [10.77, 8.02, 8.42], [7.45, 4.88, 4.49], [11.77, 7.75, 2.91], [12.57, 9.47, 8.01], [4.28, 8.83, 3.02], [0.39, 3.18, 7.93], [9.6, 3.72, 6.99], [5.8, 8.29, 0.09], [3.21, 2.78, 3.51], [1.12, 10.52, 3.99], [10.1, 0.98, 1.44], [1.5, 12.71, 8.14], [10.89, 12.14, 10.5], [11.3, 4.9, 3.97], [0.77, 1.42, 6.47], [12.43, 6.67, 4.97], [9.13, 3.09, 1.54], [3.62, 11.33, 0.33], [8.42, 1.86, 7.76], [5.07, 7.12, 10.08], [1.51, 10.21, 0.72], [4.01, 11.47, 10.79], [12.66, 10.6, 5.98], [7.55, 10.69, 1.35], [2.63, 6.2, 0.35], [2.64, 2.18, 1.35], [5.72, 2.91, 11.6], [6.77, 8.31, 8.91], [0.9, 6.79, 1.87]]}}, "density": {"method": "It's an input.", "g_per_cm3": 1.95}, "pressure": {"method": "The static pressure at that density, in r²SCAN+rVV10 by our DFT code.", "known_error": "It was within 1.5 GPa of VASP's in 19 films. It depends on the quench, and isn't a prediction of a deposited film's stress.", "gpa": 1.8}, "thermal_conductivity": {"method": "Calculated by the harmonic theory of Allen and Feldman, in r²SCAN+rVV10 without spin, by our plane-wave PAW DFT code. That relaxed the cell's atoms again at its volume, to 0.003 eV/Å, and found its force constants by perturbation theory, at 500 eV and the k-point (¼, ¼, ¼). They were interpolated to 4×4×4 wavevectors. The long-ranged forces of the Born charges are left out in this cell, where the filled and empty levels at that k-point, which may be a defect's, lie within 0.5 eV, and the levels there are smeared by 0.05 eV. A mode's diffusivity sums its couplings to the others by the heat flux, and we gave that sum's delta function a Gaussian's standard deviation of 1.1 meV, which is four spacings of the lower half of the modes. The modes have Bose–Einstein statistics, and the structure is frozen at every temperature. Anharmonicity, the long free paths of sound waves, any electrons' heat and a film's interfaces are left out.", "known_error": "It failed its check, and can read far too low. For 17 films of silicon nitride, silicon and carbon at room temperature, it gave a median 0.7 of the measured value, and 0.4 to 1.0 for eight in ten. It told them apart no better than one constant does. Hydrogenated silicon came out at a third of the measured value, and a bulk diamond-like carbon at under a tenth. Three carbon films read 0.8 to 1.5 at room temperature, and 0.4 to 0.9 at 100 K.", "cautions": ["Some of these results are doubtful; see the notes after them."], "at_300_k_w_per_m_k": 0.537, "along_x_y_and_z_at_300_k_w_per_m_k": [0.639, 0.562, 0.411], "by_temperature_w_per_m_k": {"100 K": 0.329, "150 K": 0.421, "200 K": 0.478, "250 K": 0.514, "300 K": 0.537, "400 K": 0.565, "500 K": 0.579, "600 K": 0.587}, "notes_on_the_results": {"cautions": ["In this cell, halving or doubling the Gaussian changes the value at 100 K by 11%."]}}, "notes_on_the_results": {"caution": ["Some or all of this glass's cells have partly unmixed, into domains about as wide as a cell. So the values can depend on the cell's size, and needn't be a uniform glass's."]}, "run_times": ["r²SCAN+rVV10 relaxation, perturbation theory and Allen–Feldman sums in our DFT code (132 atoms): 1,843 s on 16 vCPUs (AMD EPYC)."]}